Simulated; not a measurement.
{"formula": "Cs2Ge2Se5", "space_group": "C2/c", "property": "refractive index and optical absorption", "method": {"name": "r²SCAN+rVV10 by independent particles, moved to HSE06's gap, without excitons, local fields, phonons or spin–orbit coupling", "program": "dft", "known_error": "In our tests on 54 crystals with direct gaps over 1.2 eV, it missed the refractive index measured below the gap by 3% on average, while Abbe numbers were about a quarter too high, and absorption near the edge was often only half the measured."}, "notes": ["The onsets share the error of HSE06's gap. In our tests on 150 semiconductors to which it gave 1 to 4 eV, HSE06 missed the measured gap by 0.3 eV on average, and was up to about 1 eV too narrow in ionic ones.", "The remaining notes are on the crystal's structure and ground state.", "The gap in r²SCAN+rVV10 is typically 20 to 30% too narrow, by our tests."], "structure": {"cell": {"a": 16.296, "b": 16.477, "c": 9.784, "beta": 107.92}, "sites": [["Cs", "8f", 0.1342, 0.0703, 0.1366], ["Cs", "8f", 0.1528, 0.364, 0.3851], ["Ge", "8f", 0.0658, 0.2034, 0.6218], ["Ge", "8f", 0.108, 0.3701, 0.9046], ["Se", "4e", 0, 0.5451, 0.25], ["Se", "4e", 0, 0.8861, 0.25], ["Se", "8f", 0.0444, 0.2828, 0.0384], ["Se", "8f", 0.1157, 0.1282, 0.4705], ["Se", "8f", 0.177, 0.284, 0.7746], ["Se", "8f", 0.2105, 0.4442, 0.0642]], "relaxed_in": "r²SCAN+rVV10", "starting_structure": "a calculated one from the Open Quantum Materials Database"}, "values": {"refractive_index_at_long_wavelengths": 2.21, "electronic_permittivity": 4.88, "refractive_index_at_589_nm": 2.36, "refractive_index_at_589_nm_by_polarisation": {"at 28° from c": 2.34, "along b": 2.36, "at 46° from a": 2.39}, "birefringence_at_long_wavelengths": 0.032, "birefringence_at_589_nm": 0.046, "abbe_number": null, "onset_of_direct_absorption_at_1_per_μm_eV": 2.89, "onset_above_band_gap_eV": 0.19, "onset_of_direct_absorption_at_10_per_μm_eV": 3.11, "direct_absorption_at_589_nm_per_μm": 0, "efficiency_of_an_ideal_solar_cell_0.5_μm_thick_by_direct_absorption_percent": 5.6}, "ground_state": {"method": "r²SCAN+rVV10", "program": "dft", "energy_above_hull_meV_per_atom": 0, "magnetic_order": "none"}, "notes_on_the_results": {"notes": ["Every transition is moved up by 0.60 eV, which makes the least direct gap 2.71 eV, as in HSE06. That is also its band gap, to within 0.02 eV.", "The transition across r²SCAN+rVV10's least direct gap, at Γ, is forbidden or nearly so: its Kane energy 2|p|²/m is under 0.01 eV. The first transition at that point whose mean Kane energy is 1 eV or more lies 0.29 eV higher.", "The polarisations' onsets lie close together: their spread, from where one reaches 1 per μm to where all do, is 0.07 eV.", "Up to 10 eV, the mean ε₂, smoothed by 0.1 eV, has peaks of 3.5 at 3.3 eV, 6.7 at 5.3 eV, 6.9 at 6.5 eV and 7.5 at 7.2 eV.", "The mean index rises by 0.1581 from 656 to 486 nm, for an Abbe number of 8.6, which doesn't count, since the crystal absorbs at or near those wavelengths.", "Sunlight (AM1.5G) offers 4.0 mA/cm² above the band gap of 2.70 eV, of which a film 500 nm thick on a mirror, with no reflection at its front, absorbs 2.6. With only the radiative loss of a perfect absorber with that gap, a film's efficiency would be 5.6%."]}, "run_times": {"this_property": ["HSE06 single point with band energies (36 atoms, 3 k-points, bands at 7 k-points): 2.5 min on 32 vCPUs (Intel Xeon).", "r²SCAN+rVV10 single point with independent-particle optics (36 atoms, 18 k-points, 464 bands, k·p interpolation between the k-points): 61 s on 16 vCPUs (AMD EPYC).", "r²SCAN+rVV10 single point with independent-particle optics (36 atoms, 18 k-points, 1 k-point for the optics, 72 empty bands): 41 s on 16 vCPUs (AMD EPYC).", "Together these used 1.8 vCPU-hours."]}}